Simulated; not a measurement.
{"series": "adsorption of a growth species, as the face changes (reaction: GaCl(g) → GaCl*; crystal: GaP; cover: none)", "what_changes": "the face", "about": "These values are gathered from the members' own records, and the series may have further members that aren't given here. A pair of members is compared in the methods that have both. The methods disagree on it if two put it in opposite orders, each by more than any stated margin, and it's otherwise too close to tell if one is within that margin. Signs are counted likewise. A percentage is null where the mean size is within the margin. Agreement between methods doesn't show that they're right.", "quantities": [{"quantity": "the adsorption energy, in eV", "methods_and_checks": ["Plane-wave PAW DFT on slabs in VASP 6.6.1, with no zero-point terms. A learned potential proposed the structures, r²SCAN+rVV10 converged them, and any other method is a single point on those. This sort of step hasn't been checked against measurements. Where 17 of our saddles' energies from the gas were set against experiments, mostly for small molecules on silicon and metals, r²SCAN+rVV10 was off by 0.38 eV on average (70% of their mean size), and too low in 16. On the same structures the error was 0.30 eV (55%) in rev-vdW-DF2, 0.28 eV (51%) in RPBE. These checks, and any counts of repeated searches, are from calculations in our DFT code, another code. On our DFT code's structures for 81 cases, VASP's barriers and energies differed from that code's by a mean 0.016 eV in r²SCAN+rVV10 (1.4% of their mean size), by 0.009 eV or less in HSE06-D3(BJ) and RPBE (under 1%), and by 0.031 eV in rev-vdW-DF2 (3%). In the 38 quickest of 64 cases that were repeated whole, r²SCAN+rVV10's values differed by a median 0.013 eV (1%). But three of those searches ended with another path or site, and had values up to fourfold, or 1.5 eV, apart. RPBE has no dispersion term, so can put a state that dispersion binds, as it does a large adsorbed molecule, far too high. The methods' agreement is therefore also counted without it."], "members": [{"member": "(001)-2×4 with mixed dimers", "note": "Its own record lists a doubt. It opens a bond of the surface's as it binds.", "r²SCAN+rVV10": -1.46, "HSE06-D3(BJ)": -1.48, "rev-vdW-DF2": -0.98, "RPBE": -0.45}, {"member": "(110)", "r²SCAN+rVV10": -1.56, "HSE06-D3(BJ)": -1.63, "rev-vdW-DF2": -1.3, "RPBE": -0.51}], "agreement": {"margin": 0.03, "all methods but RPBE": {"on_each_member's_sign": {"agree": 2, "disagree": 0}, "on_each_pair's_order": {"agree": 1, "disagree": 0}}, "all methods": {"on_each_member's_sign": {"agree": 2, "disagree": 0}, "on_each_pair's_order": {"agree": 1, "disagree": 0}}, "HSE06-D3(BJ) against r²SCAN+rVV10": {"on_each_member's_sign": {"agree": 2, "disagree": 0}, "on_each_pair's_order": {"agree": 1, "disagree": 0}, "mean_difference": -0.045, "mean_absolute_difference_as_percent_of_the_mean_size": 3.0, "mean_absolute_difference_in_changes_between_members_as_percent_of_their_mean_size": 50.0}, "rev-vdW-DF2 against r²SCAN+rVV10": {"on_each_member's_sign": {"agree": 2, "disagree": 0}, "on_each_pair's_order": {"agree": 1, "disagree": 0}, "mean_difference": 0.37, "mean_absolute_difference_as_percent_of_the_mean_size": 24.5, "mean_absolute_difference_in_changes_between_members_as_percent_of_their_mean_size": 220.0}, "RPBE against r²SCAN+rVV10": {"on_each_member's_sign": {"agree": 2, "disagree": 0}, "on_each_pair's_order": {"agree": 1, "disagree": 0}, "mean_difference": 1.03, "mean_absolute_difference_as_percent_of_the_mean_size": 68.2, "mean_absolute_difference_in_changes_between_members_as_percent_of_their_mean_size": 40.0}}}]}